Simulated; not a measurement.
{"formula": "CuScSnS4", "space_group": "Imma", "property": "lattice thermal conductivity", "of": {"temperature_K": 600}, "method": {"name": "the phonons' Boltzmann equation with three-phonon, four-phonon and isotope scattering, and wave-like tunnelling between branches, on forces from r²SCAN", "program": "The DFT code, phono3py 4.13 and FourPhonon 1.3, with our own scripts for the force constants", "known_error": "In our test of r²SCAN near 300 K on 7 crystals with such strongly damped phonons, it was typically a factor of 1.4 from the measured value, and mostly too low."}, "notes": ["The crystal is taken as perfectly ordered, and any mixing of its elements on one kind of site, as in a solid solution, would usually lower the conductivity, and greatly if their masses differ widely.", "The conductivity is a mean over directions, for the perfect lattice as it is at 0 K, whether or not that survives to this temperature.", "The force constants were fitted to the forces in 100 randomly displaced supercells, without the long-range forces of Born charges, for which the crystal's gap in r²SCAN is too narrow.", "The strongest bonds set the cubic forces' share, which says little of a loosely held atom.", "The carriers' medians are weighted by the heat that each mode carries, and that of the free path needn't be the product of the other two. These medians follow whichever modes still carry the heat, so more scattering can raise them.", "Branches are counted from the lowest at each wavevector.", "The phonons' mesh has 630 wavevectors, and a listed mode's share of the heat is that of all its equivalent wavevectors together. The modes nearest Γ also stand for the longer waves that the mesh misses, so their shares, and those of the lowest frequencies, depend on the mesh. The four-phonon rates are sampled at random, so the lifetime and share of a mode that is scattered mostly that way can be far off.", "Tunnelling between branches is in the conductivity, and is left out of the shares of the heat and of the medians.", "An element's sites are numbered in the order in which the structure lists them.", "Wavevectors q are in the reciprocal axes of the conventional cell.", "The values leave out spin–orbit coupling.", "The remaining notes are on the crystal's structure and ground state.", "r²SCAN puts Cu's and Ag's filled d levels too high, so such a compound's gap is typically 0.6 to 1.1 eV too narrow, and can close."], "caution": "Some of these results are doubtful; see the notes after them.", "values": {"conductivity_W_per_m_K": 2.3, "conductivity_by_axis_W_per_m_K": {"a": 2.3, "b": 2.3, "c": 2.2}, "isotopically_pure_conductivity_W_per_m_K": 2.3, "conductivity_in_100_nm_grains_W_per_m_K": 1.5, "conductivity_by_axis_within_one_100_nm_grain_W_per_m_K": {"a": 1.6, "b": 1.6, "c": 1.4}, "frequency_below_which_heat_is_carried_in_100_nm_grains_cm-1": {"50%": 48, "90%": 151}, "percent_of_heat_by_the_lowest_three_branches_in_100_nm_grains": 76, "lattice_thermal_diffusivity_mm2_per_s": 1.1, "isochoric_heat_capacity_MJ_per_m3_K": 1.98, "heat_carriers": {"median_free_path_nm": 50, "median_speed_km_per_s": 2.7, "median_lifetime_ps": 14, "percent_of_heat_capacity_that_carries_half_the_heat": 0.33}, "frequency_below_which_heat_is_carried_cm-1": {"50%": 39, "90%": 108}, "percent_of_heat_by_frequency_cm-1": {"0 to 20": 10, "20 to 40": 42, "40 to 60": 28, "60 to 80": 7, "80 to 100": 2, "100 to 120": 3, "120 to 140": 2, "140 to 160": 1, "160 to 180": 1, "180 to 200": 1, "over 200": 5}, "percent_of_heat_by_branch": {"1": 29, "2": 38, "3": 18, "4": 1, "5": 1, "6": 1, "7 to 42": 12}, "modes_that_carry_the_most_heat": [{"branch": 2, "at": "q = (0, 0, 1/5)", "equivalent_wavevectors": 2, "frequency_cm-1": 21, "speed_km_per_s": 3.2, "lifetime_ps": 87, "percent_of_heat": 4.1}, {"branch": 2, "at": "q = (0, 1/7, 0)", "equivalent_wavevectors": 2, "frequency_cm-1": 21, "speed_km_per_s": 3.2, "lifetime_ps": 83, "percent_of_heat": 4.1}, {"branch": 2, "at": "q = (1/9, 0, 0)", "equivalent_wavevectors": 2, "frequency_cm-1": 16, "speed_km_per_s": 3.1, "lifetime_ps": 110, "percent_of_heat": 3.7}, {"branch": 2, "at": "q = (1/9, 0, 1/5)", "equivalent_wavevectors": 4, "frequency_cm-1": 24, "speed_km_per_s": 2.9, "lifetime_ps": 50, "percent_of_heat": 3.1}, {"branch": 1, "at": "q = (1/9, 1/7, 0)", "equivalent_wavevectors": 4, "frequency_cm-1": 26, "speed_km_per_s": 3.0, "lifetime_ps": 43, "percent_of_heat": 2.9}, {"branch": 3, "at": "q = (0, 1/7, 0)", "equivalent_wavevectors": 2, "frequency_cm-1": 37, "speed_km_per_s": 5.7, "lifetime_ps": 18, "percent_of_heat": 2.7}, {"branch": 2, "at": "q = (1/9, 1/7, 1/5)", "equivalent_wavevectors": 8, "frequency_cm-1": 33, "speed_km_per_s": 3.0, "lifetime_ps": 20, "percent_of_heat": 2.5}, {"branch": 3, "at": "q = (0, 0, 1/5)", "equivalent_wavevectors": 2, "frequency_cm-1": 33, "speed_km_per_s": 5.1, "lifetime_ps": 20, "percent_of_heat": 2.5}], "heat_capacity_weighted_anharmonic_linewidth_percent_of_frequency": 6.5, "cubic_forces_at_classical_thermal_displacements_percent_of_harmonic": 28, "four_phonon_percent_of_heat_carrying_phonons_scattering": 16, "tunnelling_percent_of_conductivity": 14}, "structure": {"cell": {"a": 7.334, "b": 7.448, "c": 10.45}, "sites": [["Cu", "4e", 0, 0.25, 0.6342], ["Sc", "4c", 0.25, 0.25, 0.25], ["Sn", "4a", 0, 0, 0], ["S", "8h", 0, 0.0084, 0.2461], ["S", "8i", 0.2463, 0.25, 0.0006]], "relaxed_in": "r²SCAN", "starting_structure": "a calculated one from the Alexandria database"}, "ground_state": {"method": "r²SCAN", "program": "dft", "energy_above_hull_meV_per_atom": 3, "magnetic_order": "none"}, "notes_on_the_results": {"notes": ["The conductivity would be 17% higher without four-phonon scattering, and unchanged in the relaxation-time approximation.", "Our own correction for the longest sound waves, which phono3py's mesh samples poorly, gives 16% of the conductivity.", "The grains' walls are taken to scatter every phonon. The conductivity in grains includes 0.32 W/(m K) of tunnelling, which was calculated again with the walls' scattering added to the modes' widths. The values by axis within one grain include tunnelling.", "Tunnelling isn't calculated again for the mean values without four-phonon scattering and with one isotope of each element, but is held at 0.32 W/(m K).", "By the fitted force constants, the lowest optical mode at Γ is 65 cm⁻¹, with 68% of its kinetic energy on Sn, 19% on S (18% on S1) and 13% on Sc; and the lowest mode of the waves that double the cell, at q = (1/2, 0, 1/2), is 54 cm⁻¹, moving the atoms mostly along b, with 66% of its kinetic energy on Sn and 24% on S (18% on S2). A mode can be low because its atoms are heavy, so these shares needn't show which atom is held most loosely.", "At 600 K its phonons are strongly damped. Heat then also shifts their frequencies, which is left out, and can change the value by a third or more.", "A separate calculation of its harmonic spectrum, by frozen waves, found no imaginary mode at its own wavevectors."]}, "run_times": {"this_property": ["Drawing of randomly displaced supercells: 2 s on 4 vCPUs (AMD EPYC).", "r²SCAN single point, 104 runs: from 18 s (42 atoms, 24 k-points) to 77 s (70 atoms, 36 k-points) on 16 vCPUs (AMD EPYC), summing to 66 min.", "phono3py and FourPhonon, phonon Boltzmann transport with three-phonon scattering and randomly sampled four-phonon processes, after a fit of force constants to given forces (14 atoms, 630 three-phonon q-points): 4.7 min on 16 vCPUs (AMD EPYC).", "Together these used 19 vCPU-hours."]}}